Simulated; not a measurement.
{"formula": "Au2InAl", "space_group": "R-3m", "property": "Mössbauer parameters", "of": {"nucleus": "197Au"}, "method": {"name": "r²SCAN", "program": "dft", "known_error": "Those of linear gold(I) were 11 to 38% too small, and those of square-planar gold(III) up to 1.9 mm/s off, most of all where the measured one is near zero."}, "notes": ["Spin–orbit coupling is left out, which can move the gradients at and beside Au and In. In our tests it moved some heavy elements' by next to nothing, and Bi's in Bi₂Se₃ by over half.", "The line was fitted to shifts from −1.47 to +2.45 mm/s, so one outside that range may be further off."], "values": {"sites": {"Au": {"isomer_shift_mm_per_s": null, "quadrupole_splitting_mm_per_s": -1.68, "Vzz_1e21_V_per_m2": -15.8, "asymmetry": 0, "Vzz_axis": "along c"}}}, "structure": {"cell": {"a": 3.331, "c": 24.086}, "sites": [["Au", "6c", 0, 0, 0.2409], ["In", "3a", 0, 0, 0], ["Al", "3b", 0, 0, 0.5]], "relaxed_in": "r²SCAN", "starting_structure": "a calculated one from the Alexandria database"}, "ground_state": {"method": "r²SCAN", "program": "dft", "energy_above_hull_meV_per_atom": 111, "magnetic_order": "none"}, "notes_on_the_results": {"notes": ["The parameters are for atoms at rest. Velocities are for the γ ray of 77.3 keV. The splitting has the sign of eQVzz, for the ground level's tabulated quadrupole moment Q of +547 mb (Stone, IAEA, INDC(NDS)-0833, 2021).", "At Au the isomer shift comes out as +5.05 mm/s.", "By Löwdin's projections in the DFT code, Au's d orbitals hold 9.64 electrons, and dxy + dx²−y² − (dxz + dyz)/2 − dz² is +0.06, with z along the axis of Vzz. These counts move charge from anions to cations, so they compare only between sites with like neighbours, and to about 0.03 electron. A positive imbalance makes Vzz more positive, but uneven p orbitals, which aren't counted, often outweigh it.", "The isomer shift is against a source in Pt, from the density at the nucleus by a straight line that is fitted to the measured shifts of 12 sites. It misses those by nearly a fifth of their range, so the shift isn't given as a value.", "The remaining notes are on the crystal's structure and ground state.", "Another structure of this formula, one from Alexandria in space group P2_1/m, lies 74 meV per atom below the crystal."]}, "run_times": {"this_property": ["r²SCAN single point with electric field gradients (4 atoms, 15,125 k-points): 79 s on 4 vCPUs (Intel Xeon).", "r²SCAN single point with electric field gradients on a coarser k-mesh as a check (4 atoms, 6,272 k-points): 62 s on 4 vCPUs (Intel Xeon).", "r²SCAN single point (4 atoms, 3,200 k-points): 29 s on 4 vCPUs (Intel Xeon).", "Together these used 11 vCPU-minutes."]}}